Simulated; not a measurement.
{"formula": "CaEuSe2", "space_group": "R-3m", "property": "relaxed structure and formation energy", "method": {"name": "r²SCAN+rVV10", "program": "dft"}, "notes": ["A learned potential took the relaxation's first steps, and DFT finished it. No distortion of lower symmetry was looked for, except any that an order of spins or orbitals brings, so the crystal may be unstable against one.", "The hull is built from a list of measured and predicted phases of these elements, in the same method. Most of those were relaxed by a learned potential and then loosely by DFT, which in a few left the potential's cell as it was.", "Our list of phases has no other structure of this formula, so none was compared.", "r²SCAN can make the volume of a compound of divalent Eu 5% too small."], "caution": "Some of these results are doubtful; see the notes after them.", "structure": {"cell": {"a": 4.244, "c": 20.806}, "sites": [["Ca", "3a", 0, 0, 0], ["Eu", "3b", 0, 0, 0.5], ["Se", "6c", 0, 0, 0.2527]], "relaxed_in": "r²SCAN+rVV10", "before_relaxation": {"source": "a calculated one from the Alexandria database", "space_group": "R-3m", "cell": {"a": 4.281, "c": 20.963}, "sites": [["Ca", "3a", 0, 0, 0], ["Eu", "3b", 0, 0, 0.5], ["Se", "6c", 0, 0, 0.2525]]}}, "values": {"formation_energy_eV_per_atom": -2.332, "energy_above_hull_meV_per_atom": 12, "cohesive_energy_eV_per_atom": 4.84, "band_gap_eV": 0.0, "states_at_fermi_level_per_eV_per_atom": 0.18, "unenhanced_sommerfeld_coefficient_mJ_per_K2_per_mol_of_atoms": 0.43, "density_g_per_cm3": 5.37, "volume_Å3_per_atom": 27.05, "magnetic_order": "ferromagnetic", "kind_of_order_is_decided_in_this_method": false, "net_moment_μB_per_formula_unit": 7.0, "dimensions_of_bonding": 3, "is_polar": false, "nearest_neighbours_Å": {"Ca–Se": 2.97, "Eu–Se": 3.03}, "neighbours": {"Ca": "6 Se at 2.97 Å [CaSe₆ octahedron]", "Eu": "6 Se at 3.03 Å [EuSe₆ octahedron]", "Se": "3 Ca at 2.97 Å and 3 Eu at 3.03 Å"}, "lowest_mixture_of_other_formulas": [{"formula": "CaSe", "space_group": "Fm-3m", "share_of_atoms": 0.5, "formation_energy_eV_per_atom": -2.337, "structure_is_from": "the Materials Project"}, {"formula": "EuSe", "space_group": "Fm-3m", "share_of_atoms": 0.5, "formation_energy_eV_per_atom": -2.353, "structure_is_from": "the Materials Project"}], "energy_above_that_mixture_meV_per_atom": 12}, "notes_on_the_results": {"notes": ["The states at the Fermi level are averaged over about 0.1 eV. Its bands overlap so little that this average may be what gives it most of them, so they and the Sommerfeld coefficient are only rough.", "Through its 6 Se, Ca shares edges with 6 Ca and 6 Eu, and corners with 6 Eu. Through its 6 Se, Eu shares edges with 6 Ca and 6 Eu, and corners with 6 Ca.", "The formation energy is relative to fcc Ca, distorted bcc Eu (antiferromagnetic in r²SCAN+rVV10) and trigonal Se.", "The magnetic order is undecided, since the lowest states are too close to rank with confidence.", "It has no gap, as the valence and conduction bands overlap, by at least 0.09 eV. r²SCAN puts europium's filled 4f states too high, which often closes a gap, and then makes its magnetic order unreliable. In that functional the crystal's electrons nearly fill whole bands, so the real one may well be a semiconductor.", "r²SCAN+rVV10 can choose the wrong magnetic order in a metal."], "on_the_method": {"known_error": "On compounds with a large volume per atom in our tests, it missed measured formation enthalpies by 0.06 eV per atom and volumes by 1.7% on average. Its competing phases and elements may have used any of our builds. Put on one zero, their energies agreed within 0.13 meV per atom in nine of ten, but about one magnetic run in fifty ended in another state."}}, "run_times": {"relaxation_and_ground_state": ["The learned potential PET-OMat, first guess at the structure, which DFT may not use (4 atoms): 8 s on 4 vCPUs (AMD EPYC).", "r²SCAN+rVV10 single point, 10 runs (spin-polarised): from 9 s (4 atoms, 108 k-points) to 26 s (8 atoms, 54 k-points, light settings) on 4 vCPUs (Intel Xeon), summing to 2.6 min.", "r²SCAN+rVV10 single point, 6 runs (spin-polarised): from 9 s (8 atoms, 196 k-points, light settings) to 95 s (16 atoms, 400 k-points, light settings) on 16 vCPUs, summing to 2.9 min.", "r²SCAN+rVV10 relaxation, 2 runs (4 atoms, spin-polarised, 4 steps): 5 s (392 k-points) and 9 s (2,048 k-points) on 16 vCPUs (AMD EPYC).", "r²SCAN+rVV10 single point with band energies, 4 runs (4 atoms, 2,048 k-points, spin-polarised): from 11 s (bands at 664 k-points) to 19 s (bands at 5 k-points) on 16 vCPUs, summing to 64 s.", "Together these used 78 vCPU-minutes."]}}